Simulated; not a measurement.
{"formula": "Mg30MnVO32", "space_group": "P4/mmm", "property": "relaxed structure and formation energy", "method": {"name": "r²SCAN+U (U = 1.7 eV on Mn and 1 eV on V)", "program": "dft", "known_error": "On oxides and halides with a U in our tests, it missed measured formation enthalpies by 0.03 eV per atom and volumes by 1% on average. Its competing phases and elements may have used any of our builds. Put on one zero, their energies agreed within 0.13 meV per atom in nine of ten, but about one magnetic run in fifty ended in another state."}, "notes": ["A learned potential took the relaxation's first steps, and DFT finished it. No distortion of lower symmetry was looked for, except any that an order of spins or orbitals brings, so the crystal may be unstable against one.", "The hull is built from a list of measured and predicted phases of these elements, in the same method. Most of those were relaxed by a learned potential and then loosely by DFT, which in a few left the potential's cell as it was.", "The energies of the metals with a U, and of O₂, F₂ and Cl₂, each have a shift that is fitted to measured formation enthalpies.", "A label such as Mg1 counts that element's sites, in the structure's order.", "The formation energy is relative to hcp Mg, Mn's fitted energy, V's fitted energy and O₂'s fitted energy.", "Our list of phases has no other structure of this formula, so none was compared.", "The relaxed crystal is itself among the listed phases, one from the Materials Project.", "In our tests on oxides, the gap in r²SCAN with a U missed measured ones by 0.5 eV on average, and was about as often too wide as too narrow.", "r²SCAN+U can choose the wrong magnetic order, or give one to a crystal that really has none."], "caution": "Some of these results are doubtful; see the notes after them.", "structure": {"cell": {"a": 8.437, "c": 8.437}, "sites": [["Mg", "1a", 0, 0, 0], ["Mg", "1c", 0.5, 0.5, 0], ["Mg", "2e", 0, 0.5, 0.5], ["Mg", "2f", 0, 0.5, 0], ["Mg", "4j", 0.2501, 0.2501, 0], ["Mg", "4k", 0.2505, 0.2505, 0.5], ["Mg", "8s", 0.251, 0, 0.249], ["Mg", "8t", 0.2496, 0.5, 0.2495], ["Mn", "1b", 0, 0, 0.5], ["V", "1d", 0.5, 0.5, 0.5], ["O", "2g", 0, 0, 0.2433], ["O", "2h", 0.5, 0.5, 0.2454], ["O", "4i", 0, 0.5, 0.2486], ["O", "4l", 0.2507, 0, 0], ["O", "4m", 0.2561, 0, 0.5], ["O", "4n", 0.2498, 0.5, 0], ["O", "4o", 0.2462, 0.5, 0.5], ["O", "8r", 0.25, 0.25, 0.2503]], "relaxed_in": "r²SCAN+U (U = 1.7 eV on Mn and 1 eV on V)", "before_relaxation": {"source": "a calculated one from the Materials Project", "space_group": "P4/mmm", "cell": {"a": 8.542, "c": 8.541}, "sites": [["Mg", "1a", 0, 0, 0], ["Mg", "1c", 0.5, 0.5, 0], ["Mg", "2e", 0, 0.5, 0.5], ["Mg", "2f", 0, 0.5, 0], ["Mg", "4j", 0.25, 0.25, 0], ["Mg", "4k", 0.2503, 0.2503, 0.5], ["Mg", "8s", 0.2509, 0, 0.2492], ["Mg", "8t", 0.2494, 0.5, 0.2495], ["Mn", "1b", 0, 0, 0.5], ["V", "1d", 0.5, 0.5, 0.5], ["O", "2g", 0, 0, 0.2436], ["O", "2h", 0.5, 0.5, 0.2449], ["O", "4i", 0, 0.5, 0.2489], ["O", "4l", 0.2506, 0, 0], ["O", "4m", 0.2559, 0, 0.5], ["O", "4n", 0.2497, 0.5, 0], ["O", "4o", 0.2456, 0.5, 0.5], ["O", "8r", 0.25, 0.25, 0.2505]]}}, "values": {"formation_energy_eV_per_atom": -2.979, "energy_above_hull_meV_per_atom": 10, "band_gap_eV": 2.54, "density_g_per_cm3": 3.72, "volume_Å3_per_atom": 9.38, "magnetic_order": "ferrimagnetic", "kind_of_order_is_decided_in_this_method": false, "net_moment_μB_per_formula_unit": 2.0, "dimensions_of_bonding": 3, "is_polar": false, "nearest_neighbours_Å": {"Mg–O": 2.05, "V–O": 2.14, "Mn–O": 2.16}, "neighbours": {"Mg1, Mg2, Mg3, Mg4, Mg6, Mg7 and Mg8": "6 O at 2.05 to 2.12 Å [MgO₆ octahedron]", "Mg5": "6 O at 2.11 Å [MgO₆ octahedron]", "Mn": "6 O (4 at 2.16 and 2 at 2.17 Å) [MnO₆ octahedron]", "V": "6 O (4 at 2.14 and 2 at 2.15 Å) [VO₆ octahedron]", "O1 and O5": "5 Mg at 2.05 to 2.12 Å and 1 Mn at 2.16 to 2.17 Å", "O2 and O7": "5 Mg at 2.07 to 2.11 Å and 1 V at 2.14 to 2.15 Å", "O3, O4, O6 and O8": "6 Mg at 2.10 to 2.12 Å"}, "shortest_distances_of_other_pairs_Å": {"Mg–Mg": 2.97, "Mg–V": 2.98, "Mg–Mn": 2.99}, "lowest_mixture_of_other_formulas": [{"formula": "MgO", "space_group": "Fm-3m", "share_of_atoms": 0.938, "formation_energy_eV_per_atom": -3.047, "structure_is_from": "the Materials Project"}, {"formula": "MnV2O4", "space_group": "I4_1/a", "share_of_atoms": 0.055, "formation_energy_eV_per_atom": -2.418, "structure_is_from": "the Materials Project"}, {"formula": "Mn", "share_of_atoms": 0.008}], "energy_above_that_mixture_meV_per_atom": 10}, "notes_on_the_results": {"notes": ["The lowest orders that were compared lie within 1 meV per magnetic atom of each other, so in this method the crystal would order only below about 10 K, if at all, unless other pairs of spins couple more strongly.", "Through its 6 O, each Mg shares edges with 10 to 12 Mg, 0 to 1 Mn and 0 to 1 V, and corners with 2 to 6 Mg (Mg–O–Mg 177 to 180°), 0 to 2 Mn and 0 to 2 V. Through its 6 O, Mn shares edges with 12 Mg, and corners with 6 Mg. Through its 6 O, V shares edges with 12 Mg, and corners with 6 Mg.", "The lowest calculated mixture of competing phases rests on the fitted energy of Mn, with which that metal's compounds are usually off by 0.1 eV for each of its atoms, and seldom by over 0.3. Alloys and other metal-rich compounds of Mn are left out in r²SCAN+U, and one of them might lower the mixture.", "The magnetic order is undecided, since the lowest states are too close to rank with confidence.", "Occupations of the d shells' natural orbitals, out of 1 for each spin, with U = 1.7 eV on Mn and 1 eV on V: Mn, majority 1.00 × 5 and minority 0.11 × 2, 0.04 × 3; V, majority 0.99 × 3, 0.16 × 2 and minority 0.14, 0.13, 0.05 × 3.", "Whether the band gap is direct is left open, since the calculated cell is nearly 32 copies of a smaller one, whose bands it folds together."]}, "run_times": {"relaxation_and_ground_state": ["The learned potential PET-OMat, first guess at the structure, which DFT may not use (64 atoms): 11 s on 4 vCPUs (Intel Xeon).", "r²SCAN+U single point, 11 runs (spin-polarised): from 24 s (64 atoms, 3×3×3 k-mesh, light settings) to 5.1 min (64 atoms, 150 k-points) on 4 vCPUs, summing to 20 min.", "r²SCAN+U single point (128 atoms, 75 k-points, spin-polarised): 6 s on one H100 GPU.", "r²SCAN+U relaxation (64 atoms, 3×3×3 k-mesh, spin-polarised, 5 steps): 26 s on 16 vCPUs (AMD EPYC).", "r²SCAN+U single point with band energies (64 atoms, 150 k-points, bands at 52 k-points, spin-polarised): 1.7 min on 16 vCPUs (AMD EPYC).", "r²SCAN+U single point with band energies (64 atoms, 150 k-points, bands at 24 k-points, spin-polarised): 5 s on one H100 GPU.", "Together these used 1.9 vCPU-hours and 11 s of an H100."]}}